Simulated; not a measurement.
{"formula": "Pd4Cu3In2", "space_group": "C2/m", "property": "electric field gradients and quadrupole couplings", "method": {"name": "r²SCAN", "program": "our DFT code", "known_error": "In our tests on 74 crystals, 83 quadrupole couplings of various elements lay typically 10% from the measured ones, and within 25% four times in five, though small ones can be far off."}, "notes": ["The gradients are for atoms at rest. Vzz is the tensor's principal value of largest size. A coupling is the size of eQVzz/h, for the isotope's tabulated quadrupole moment Q (Stone, IAEA, INDC(NDS)-0833, 2021). A site's number counts its element's sites in the structure's order.", "Spin–orbit coupling is left out, which can move the gradients at and beside In. In our tests it moved some heavy elements' by next to nothing, and Bi's in Bi₂Se₃ by over half."], "caution": "Some of these results are doubtful; see the notes after them.", "structure": {"cell": {"a": 8.239, "b": 4.068, "c": 8.202, "beta": 102.37}, "sites": [["Pd", "4i", 0.0139, 0, 0.3361], ["Pd", "4i", 0.3386, 0, 0.1094], ["Cu", "2a", 0, 0, 0], ["Cu", "4i", 0.3457, 0, 0.4497], ["In", "4i", 0.3215, 0, 0.7714]], "relaxed_in": "r²SCAN", "starting_structure": "a calculated one from the Alexandria database"}, "values": {"sites": {"Pd1": {"Vzz_1e21_V_per_m2": -4.33, "asymmetry": 0.71, "isotope": "105Pd", "quadrupole_coupling_size_MHz": 69.1, "highest_NQR_line_MHz": 19.2}, "Pd2": {"Vzz_1e21_V_per_m2": 5.05, "asymmetry": 0.11, "isotope": "105Pd", "quadrupole_coupling_size_MHz": 80.6, "highest_NQR_line_MHz": 24.1}, "Cu1": {"Vzz_1e21_V_per_m2": -1.84, "asymmetry": 0.1, "Vzz_axis": "at 49° to its shortest bond (to Pd)", "isotope": "63Cu", "quadrupole_coupling_size_MHz": 9.81, "highest_NQR_line_MHz": 4.91}, "Cu2": {"Vzz_1e21_V_per_m2": 1.15, "asymmetry": 0.42, "Vzz_axis": "towards a neighbouring In", "isotope": "63Cu", "quadrupole_coupling_size_MHz": 6.11, "highest_NQR_line_MHz": 3.14}, "In": {"Vzz_1e21_V_per_m2": 4.01, "asymmetry": 0.96, "isotope": "115In", "quadrupole_coupling_size_MHz": 74.9, "highest_NQR_line_MHz": 11.5}}}, "ground_state": {"method": "r²SCAN", "program": "our DFT code", "energy_above_hull_meV_per_atom": 56, "magnetic_order": "none"}, "notes_on_the_results": {"notes": ["At Cu2, a coarser mesh of k-points changes the gradient by 5%.", "By Löwdin's projections, Cu1's d orbitals hold 9.78 electrons, and dxy + dx²−y² − (dxz + dyz)/2 − dz² is −0.01, with z along the axis of Vzz; Cu2's d orbitals hold 9.78 electrons, and dxy + dx²−y² − (dxz + dyz)/2 − dz² is +0.01, with z along the axis of Vzz. These counts move charge from anions to cations, so they compare only between sites with like neighbours, and to about 0.03 electron. A positive imbalance makes Vzz more positive, but uneven p orbitals, which aren't counted, often outweigh it.", "The gradient at Pd1 and Pd2 is what is left of large parts that cancel. In our repeats of gradients over 0.3 × 10²¹ V/m² that passed our other checks, our DFT code's and VASP's sizes differed by over a quarter at 3 of 36 sites of Pd and 12 of 55 of Pt.", "At Pd1, Pd2 and In, a coarser mesh of k-points may change the gradient by up to a quarter, or by 0.04 × 10²¹ V/m² where it is small.", "Where the asymmetry is near 1, Vzz's sign and axis say little."]}, "run_times": {"this_property": ["Our DFT code, r²SCAN single point with electric field gradients, 2 runs (9 atoms): 35 s (1,536 k-points) and 64 s (3,072 k-points) on 16 vCPUs (AMD EPYC).", "Our DFT code, r²SCAN single point (9 atoms, 648 k-points): 25 s on 16 vCPUs (AMD EPYC).", "Together these used 33 vCPU-minutes."]}}